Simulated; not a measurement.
{"formula": "Sr5Zn2Sn5", "space_group": "C2/m", "property": "Mössbauer parameters", "of": {"nucleus": "119Sn"}, "method": {"name": "r²SCAN", "program": "dft", "known_error": "In our tests its isomer shifts missed 27 measured ones by 0.12 mm/s on average, and its splittings were typically a quarter off, and too large for tin(II)."}, "notes": ["The parameters are for atoms at rest. Velocities are for the γ ray of 23.87 keV. The splitting has the sign of eQVzz, for the excited level's tabulated quadrupole moment Q of −132 mb (Stone, IAEA, INDC(NDS)-0833, 2021). A site's number counts its element's sites in the structure's order.", "The isomer shift is against CaSnO₃ or SnO₂, from the density at the nucleus by a straight line that is fitted to the measured shifts of 27 sites. How well it ranks similar crystals hasn't been tested.", "Spin–orbit coupling is left out, which can move the gradients at and beside Sn. In our tests it moved some heavy elements' by next to nothing, and Bi's in Bi₂Se₃ by over half."], "structure": {"cell": {"a": 17.185, "b": 4.553, "c": 12.935, "beta": 131.01}, "sites": [["Sr", "2a", 0, 0, 0], ["Sr", "4i", 0.1122, 0, 0.4267], ["Sr", "4i", 0.2011, 0, 0.824], ["Zn", "4i", 0.36, 0, 0.7401], ["Sn", "2d", 0, 0.5, 0.5], ["Sn", "4i", 0.2439, 0, 0.313], ["Sn", "4i", 0.4453, 0, 0.1633]], "relaxed_in": "r²SCAN", "starting_structure": "a calculated one from the Alexandria database"}, "values": {"sites": {"Sn1": {"isomer_shift_mm_per_s": 2.66, "quadrupole_splitting_mm_per_s": 1.76, "Vzz_1e21_V_per_m2": -20.5, "asymmetry": 0.46, "Vzz_axis": "along b"}, "Sn2": {"isomer_shift_mm_per_s": 1.91, "quadrupole_splitting_mm_per_s": 1.04, "Vzz_1e21_V_per_m2": -12.3, "asymmetry": 0.4, "Vzz_axis": "at 83° to its shortest bond (to Zn)"}, "Sn3": {"isomer_shift_mm_per_s": 2.08, "quadrupole_splitting_mm_per_s": 0.86, "Vzz_1e21_V_per_m2": -10.0, "asymmetry": 0.47, "Vzz_axis": "at 23° to its shortest bond (to Zn)"}}, "mean_isomer_shift_mm_per_s": 2.13}, "ground_state": {"method": "r²SCAN", "program": "dft", "energy_above_hull_meV_per_atom": 107, "magnetic_order": "none"}, "notes_on_the_results": {"notes": ["By Löwdin's projections, Sn1's valence shell holds 1.55 s and 2.54 p electrons, of which the p orbital along the axis of Vzz holds 1.05 electrons, and the two across it 0.74 each on average; Sn2's valence shell holds 1.40 s and 3.46 p electrons, of which the p orbital along the axis of Vzz holds 1.27 electrons, and the two across it 1.10 each on average; Sn3's valence shell holds 1.44 s and 3.23 p electrons, of which the p orbital along the axis of Vzz holds 1.17 electrons, and the two across it 1.03 each on average. These counts move charge from anions to cations, so they compare only between sites with like neighbours, and to about 0.03 electron. In our tests such counts followed large changes of a gradient, but not always those of about 10%. In a few test crystals an s electron was worth about +3.6 mm/s of shift, and a p electron −0.4."]}, "run_times": {"this_property": ["r²SCAN single point with electric field gradients, 2 runs (12 atoms): 10 s (300 k-points) and 61 s (540 k-points) on 16 vCPUs.", "r²SCAN single point (12 atoms, 300 k-points): 20 s on 16 vCPUs (AMD EPYC).", "Together these used 24 vCPU-minutes."]}}